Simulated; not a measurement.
{"formula": "Sc2CuIn3", "space_group": "Pmm2", "property": "relaxed structure and formation energy", "method": {"name": "r²SCAN", "program": "dft", "known_error": "On alloys and other crystals with few anions or none in our tests, it missed measured formation enthalpies by 0.05 eV per atom and volumes by 1.5% on average. Its competing phases and elements may have used any of our builds. Put on one zero, their energies agreed within 0.13 meV per atom in nine of ten, but about one magnetic run in fifty ended in another state."}, "notes": ["A learned potential took the relaxation's first steps, and DFT finished it. No distortion of lower symmetry was looked for, except any that an order of spins or orbitals brings, so the crystal may be unstable against one.", "The hull is built from a list of measured and predicted phases of these elements, in the same method. Most of those were relaxed by a learned potential and then loosely by DFT, which in a few left the potential's cell as it was.", "In our tests the cohesive energies of 22 transition metals missed by 0.4 eV per atom on average, and a compound carries its elements' errors in proportion.", "The states at the Fermi level are averaged over about 0.1 eV.", "A label such as Sc1 counts that element's sites, in the structure's order.", "The formation energy is relative to hcp Sc (ferromagnetic in r²SCAN, unlike the real metal; the moments lower that metal by about 40 meV per Sc atom), fcc Cu and tetragonal In.", "Our list of phases has no other structure of this formula, so none was compared."], "caution": "Some of these results are doubtful; see the notes after them.", "structure": {"cell": {"a": 3.314, "b": 4.658, "c": 8.126}, "sites": [["Sc", "1a", 0, 0, 0], ["Sc", "1b", 0, 0.5, 0.4825], ["Cu", "1c", 0.5, 0, 0.3114], ["In", "1c", 0.5, 0, 0.6289], ["In", "1d", 0.5, 0.5, 0.1734], ["In", "1d", 0.5, 0.5, 0.8253]], "relaxed_in": "r²SCAN", "before_relaxation": {"source": "a calculated one from the Alexandria database", "space_group": "Pmm2", "cell": {"a": 3.327, "b": 4.693, "c": 8.216}, "sites": [["Sc", "1a", 0, 0, 0], ["Sc", "1b", 0, 0.5, 0.4827], ["Cu", "1c", 0.5, 0, 0.3121], ["In", "1c", 0.5, 0, 0.6295], ["In", "1d", 0.5, 0.5, 0.1733], ["In", "1d", 0.5, 0.5, 0.8264]]}}, "values": {"formation_energy_eV_per_atom": -0.381, "energy_above_hull_meV_per_atom": 68, "cohesive_energy_eV_per_atom": 3.57, "band_gap_eV": 0.0, "states_at_fermi_level_per_eV_per_atom": 0.56, "unenhanced_sommerfeld_coefficient_mJ_per_K2_per_mol_of_atoms": 1.32, "density_g_per_cm3": 6.59, "volume_Å3_per_atom": 20.9, "magnetic_order": "ferromagnetic", "kind_of_order_is_decided_in_this_method": false, "net_moment_μB_per_formula_unit": 0.1, "dimensions_of_bonding": 3, "is_polar": true, "nearest_neighbours_Å": {"Cu–In": 2.58, "In–In": 2.82, "Sc–In": 3.01, "Sc–Cu": 3.02}, "neighbours": {"Sc1": "2 Cu at 3.02 Å, 10 In (8 at 3.19 and 2 at 3.44 Å) and 2 Sc at 3.31 Å", "Sc2": "8 In (2 at 3.01, 4 at 3.10 and 2 at 3.24 Å), 4 Cu at 3.18 Å and 2 Sc at 3.31 Å", "Cu": "3 In at 2.58 Å, 6 Sc (2 at 3.02 and 4 at 3.18 Å) and 2 Cu at 3.31 Å", "In1": "1 Cu at 2.58 Å, 4 In (2 at 2.82 and 2 at 3.31 Å) and 6 Sc (4 at 3.10 and 2 at 3.44 Å)", "In2": "2 Cu at 2.58 Å, 3 In (1 at 2.83 and 2 at 3.31 Å) and 6 Sc (2 at 3.01 and 4 at 3.19 Å)", "In3": "5 In (2 at 2.82, 1 at 2.83 and 2 at 3.31 Å) and 6 Sc (4 at 3.19 and 2 at 3.24 Å)"}, "lowest_mixture_of_other_formulas": [{"formula": "ScIn2", "space_group": "Cmmm", "share_of_atoms": 0.5, "formation_energy_eV_per_atom": -0.467, "structure_is_from": "the Materials Project"}, {"formula": "ScCuIn", "space_group": "P-62m", "share_of_atoms": 0.5, "formation_energy_eV_per_atom": -0.431, "structure_is_by_analogy": true}], "energy_above_that_mixture_meV_per_atom": 68}, "notes_on_the_results": {"notes": ["The relaxed crystal is itself among the listed phases, one built by analogy with a form of Sc₂CuGa₃.", "The magnetic order is undecided, since the lowest states are too close to rank with confidence. DFT often gives a metal weak moments that the real one lacks, so this one's may not be real."]}, "run_times": {"relaxation_and_ground_state": ["The learned potential PET-MAD, first guess at the structure, which DFT may not use (6 atoms): 10 s on 4 vCPUs (Intel Xeon).", "r²SCAN single point, 11 runs: from 10 s (6 atoms, 288 k-points, light settings) to 63 s (6 atoms, 720 k-points, spin-polarised) on 4 vCPUs (AMD EPYC), summing to 4.5 min.", "r²SCAN single point, 2 runs (12 atoms, 144 k-points, spin-polarised, light settings): 10 to 15 s each on 16 vCPUs (AMD EPYC).", "r²SCAN relaxation (6 atoms, 288 k-points, 5 steps): 26 s on 4 vCPUs (AMD EPYC).", "r²SCAN single point with band energies (6 atoms, 720 k-points, bands at 310 k-points, spin-polarised): 36 s on 16 vCPUs (AMD EPYC).", "Together these used 37 vCPU-minutes."]}}